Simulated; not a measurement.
{"film": "amorphous Ga–Zn oxide (Ga:Zn = 1:5)", "defect": "an added water molecule", "series": "Water molecules in amorphous Ga–Zn oxide (Ga:Zn = 1:5), from site to site", "method": "Plane-wave PAW DFT in our DFT code, at the one k-point (¼, ¼, ¼) and at the film's own fixed lattice. r²SCAN found the structures, with the middle of a smooth cutoff at 330 eV in the searches and then at 540 eV. HSE06, DD-PBE0 and HISS are single points at those structures, at 510 eV. DD-PBE0 has 1/ε∞ = 0.288 of exact exchange, by the film's calculated ε∞, and HISS is a double range-separated hybrid. An even number of electrons was relaxed without spin, and then tested for a lower magnetic state in r²SCAN, but not in the hybrids. \"HSE06, relaxed\" is no single point, but has each structure converged again in HSE06. At each charge DFT relaxed starting structures about the site. Where a first round of those gave a form of the wanted sort, with an even number of electrons, a learned potential proposed more. The lowest form of that sort was taken, which needn't be the lowest in the cell. Where hops were searched, it then settled, step by step, into any lower minimum that it reaches with its charge kept, either over less than 0.2 eV or, if that minimum is no hop away, by a way no higher than its lowest hop. The film wasn't annealed about it. Only the neutral molecule was searched, whole or split into two hydroxyls. For those, each H in turn was also tried on every O within 6 Å of the chosen one, so they needn't be neighbours. The first starts lay within about 3.5 Å of the chosen O, and were followed wherever they relaxed to. No dispersion correction was added, which would lower a molecule's energy in the film. Its turning and rattling are treated as harmonic vibrations, which is crude in a wide void. A formation energy counts from the free molecule at rest. The edges are from a 2×2×2 mesh through Γ. Electrons that spread over more than a quarter of the atoms are the band's, and give no value. Atoms' charges and spins, lengths and harmonic wavenumbers are r²SCAN's, the last with all but the defect's own atoms held. A free energy adds the ideal gases, those atoms' modes and an O₂'s spin states, less the chosen O's three modes for each O of the film that those atoms include or replace, and no other change in the film's vibrations or edges. To see whether the glass itself had relaxed, each of r²SCAN's forms was undone and relaxed, which can miss a gain. A form one hop away wasn't, and may include one. It's the end of a hop that was recorded, and others may end lower. In, Ga and Zn count as bonded to O, F or N within 2.65, 2.35 and 2.5 Å, and to Cl within 0.35 more. Two anions are bonded within 2.1 Å, or 2.3 with Cl. A metal's count of O leaves out an added O₂. Its bond to O is broken or made if it passes that length by 0.15 Å on both sides. Coordinates are in Å from the middle of the defect's anions, or from the O that has most of a lone hole, as are a form's distances to the chosen site and to other forms. The film's change leaves out any atom that is added or taken out, with its bonds.", "film's_making": "The film is modelled by 7 cubic, periodic and stoichiometric cells of 150 atoms, with no surface and no hydrogen of their own. A learned potential cooled each from a melt, at 30 K/ps from 1,900 to 700 K, at no pressure. Most compositions were cooled more slowly, but those like this one then tend to crystallise. 1 more of this film's cells was dropped for beginning to crystallise. r²SCAN relaxed the cells to zero pressure, though a cube keeps a shear stress of about 1 GPa, and aged them: it put a vacancy (neutral, and +2) or a proton at each O, or a hydride beside each metal atom, relaxed, undid that and relaxed again, and kept any form that was over 0.04 eV lower with no O–O or metal–metal bond. A wider search can still find lower ones. A sputtered or ALD film isn't made so, and its structure may differ.", "known_errors": "At 30 sites of ten such defects in three compositions, r²SCAN's search was repeated with up to twice the starts and other random shakes. Of their 55 forms, 51 kept their energy within 0.05 eV. The other four differed by 0.3 to 0.5 eV (20 to 35% of r²SCAN's mean gap), two each way, so a search can miss a lower form. In cells four times as large, relaxed again in r²SCAN at the lower cutoff and with no new search, 55 formation energies moved by 0.13 eV, and 39 levels by 0.12 (root mean squares; both about 9% of that gap). Those of charged added O, of two holes and of two trapped electrons moved by up to 0.5. At the same structures, 16 r²SCAN levels differed in VASP by 0.04 eV, and 47 formation energies by 0.08 (root mean squares; 3 and 6% of that gap).", "lab_check": "No energy or level of this defect in an amorphous film was compared with a measurement, so those and their trends with composition are unchecked. In crystals, the enthalpies of making Zn(OH)₂, GaOOH and In(OH)₃ from their metals' oxides and water vapour were compared with measured ones, at 298 K and with r²SCAN's harmonic modes. HSE06's were 20% off (0.14 eV for each H₂O; a root mean square), within our bar of 0.2 eV, DD-PBE0's 19%, HISS's 18% and r²SCAN's 6%. HSE06's changes between metals were off by 97% of the measured changes (0.2 eV), which misses our bar of 50%, mostly as it binds GaOOH's water too weakly. The other hybrids' were about as far off, and r²SCAN's by 25%.", "cell": {"atoms": "Ga12 Zn60 O78", "side_Å": 12.29, "film's_density_g/cm³": 5.27}, "site": "cell 7, site 133, an O that was chosen beside its cell's widest void", "cell's_gap_eV": {"r²SCAN": 1.29, "HSE06": 2.47, "DD-PBE0": 3.54, "HISS": 3.37, "HSE06, relaxed": 2.52}, "charges": [{"charge": "0", "starting_structures": "175", "it_is": "two hydroxyls", "its_anions": [{"atom": "O", "its_metals_(and_how_many_O_each_has)": "Zn at 1.95 Å (5 O), Zn at 1.96 Å (4 O)", "Bader_charge_e": -1.31}, {"atom": "O", "its_metals_(and_how_many_O_each_has)": "Zn at 2.02 Å (4 O), Ga at 2.05 Å (5 O), Zn at 2.06 Å (4 O)", "Bader_charge_e": -1.29}], "hydrogen": [{"nearest_O_Å": 0.988, "next_O_Å": 1.73, "between_those_O_Å": 2.65, "nearest_O's_metals": "Zn at 2.02 Å (4 O), Ga at 2.05 Å (5 O), Zn at 2.06 Å (4 O)", "other_H_Å": 2.289, "Bader_charge_e": 0.61}, {"nearest_O_Å": 0.992, "next_O_Å": 1.61, "between_those_O_Å": 2.6, "nearest_O's_metals": "Zn at 1.95 Å (5 O), Zn at 1.96 Å (4 O)", "other_H_Å": 2.289, "Bader_charge_e": 0.61}], "from_the_chosen_site_Å": 3.92, "film's_change": {"furthest_move": "Zn by 0.71 Å", "move_over_0.5_Å": "2 Zn", "bonds_broken": "3 Zn–O", "bonds_made": "2 Zn–O"}, "its_own_atoms'_wavenumbers_cm⁻¹": [3280, 3093, 1183, 1109, 984, 932, 482, 473, 414, 368, 338, 257], "formation_energy_eV": {"r²SCAN": -1.57, "HSE06": -1.3, "DD-PBE0": -1.36, "HISS": -1.46, "HSE06, relaxed": -1.29}, "to_add_for_a_free_energy_eV": {"against": "0.01 bar of H₂O", "100 °C": 0.87}, "lowest_form_of_the_other_sort": {"it_is": "a whole molecule", "its_anions": [{"atom": "O", "its_metals_(and_how_many_O_each_has)": "Zn at 2.28 Å (5 O), Zn at 2.46 Å (5 O)", "Bader_charge_e": -1.27}], "hydrogen": [{"nearest_O_Å": 0.985, "next_O_Å": 1.72, "between_those_O_Å": 2.69, "nearest_O's_metals": "Zn at 2.28 Å (5 O), Zn at 2.46 Å (5 O)", "other_H_Å": 1.528, "Bader_charge_e": 0.6}, {"nearest_O_Å": 0.998, "next_O_Å": 1.6, "between_those_O_Å": 2.58, "nearest_O's_metals": "Zn at 2.28 Å (5 O), Zn at 2.46 Å (5 O)", "other_H_Å": 1.528, "Bader_charge_e": 0.63}], "from_the_chosen_site_Å": 2.51, "film's_change": {"furthest_move": "O by 0.26 Å"}, "its_own_atoms'_wavenumbers_cm⁻¹": [3299, 3063, 1693, 971, 872, 669, 300, 280, 208], "formation_energy_eV": {"r²SCAN": -0.45, "HSE06": -0.13, "DD-PBE0": -0.16, "HISS": -0.23, "HSE06, relaxed": -0.14}, "to_add_for_a_free_energy_eV": {"against": "0.01 bar of H₂O", "100 °C": 0.85}}}], "two_hydroxyls_over_the_whole_molecule_eV": {"r²SCAN": -1.12, "HSE06": -1.17, "DD-PBE0": -1.2, "HISS": -1.23, "HSE06, relaxed": -1.16}, "note_on_the_runs": "A run of rough relaxations has up to four, with the time of all and the steps of the longest.", "run_times": ["rough r²SCAN relaxations of a search, in our DFT code, 46 runs (150 to 153 atoms): 144 to 1,625 s each on 4 vCPUs (AMD EPYC, Intel Xeon).", "relaxations with a learned potential, and not DFT (153 atoms): 5 s on one shared H100.", "r²SCAN relaxation and single point, in our DFT code, 2 runs (153 atoms): 179 to 187 s each on 8 vCPUs (AMD EPYC).", "single points in HSE06, DD-PBE0, HISS, with the search for lower states, in our DFT code, 2 runs (153 atoms): 35 to 58 s each on one H100.", "HSE06 relaxation and single point, in our DFT code, 2 runs (153 atoms): 19 to 20 s each on one H100.", "r²SCAN force constants by finite differences, in our DFT code, 3 runs (150 to 153 atoms): 199 to 799 s each on 8 vCPUs (AMD EPYC).", "the molecule H₂O in each method, with its modes, in our DFT code (3 atoms): 207 s on 8 vCPUs (AMD EPYC 9755).", "rough r²SCAN relaxations of a search, in our DFT code (150 atoms): 8 s on one H200.", "r²SCAN relaxation and single point, in our DFT code (150 atoms): 10 s on one H200.", "single points in HSE06, DD-PBE0, HISS, with the search for lower states, in our DFT code (150 atoms): 32 s on one H200.", "HSE06 relaxation and single point, in our DFT code (150 atoms): 17 s on one H200.", "single points in r²SCAN, HSE06, DD-PBE0, HISS, with the search for lower states, in our DFT code (150 atoms): 103 s on one H200.", "single points in HSE06, with the search for lower states, in our DFT code (150 atoms): 28 s on one H200."]}